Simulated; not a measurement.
{"formula": "FeAl3", "space_group": "P4_2/mnm", "property": "lattice thermal conductivity", "of": {"temperature_K": 300}, "method": {"name": "the phonons' Boltzmann equation with three-phonon, four-phonon and isotope scattering, and wave-like tunnelling between branches, on forces from r²SCAN", "program": "The DFT code, phono3py 4.13 and FourPhonon 1.3, with our own scripts for the force constants", "known_error": "In our test of r²SCAN near 300 K on 44 crystals that are bonded in three dimensions, it lay typically 13% above single crystals' measured values and 50% above polycrystals', and one in ten was off by a factor of 2."}, "notes": ["The conductivity is a mean over directions, for the perfect lattice as it is at 0 K, whether or not that survives to this temperature.", "The force constants were fitted to the forces in 68 randomly displaced supercells, without the long-range forces of Born charges, for which the crystal's gap in r²SCAN is too narrow.", "The strongest bonds set the cubic forces' share, which says little of a loosely held atom.", "The carriers' medians are weighted by the heat that each mode carries, and that of the free path needn't be the product of the other two. These medians follow whichever modes still carry the heat, so more scattering can raise them.", "Branches are counted from the lowest at each wavevector.", "The phonons' mesh has 567 wavevectors, and a listed mode's share of the heat is that of all its equivalent wavevectors together. The modes nearest Γ also stand for the longer waves that the mesh misses, so their shares, and those of the lowest frequencies, depend on the mesh.", "Tunnelling between branches is in the conductivity, and is left out of the shares of the heat and of the medians.", "The grains' walls are taken to scatter every phonon. The values by axis within one grain have the bulk crystal's tunnelling.", "An element's sites are numbered in the order in which the structure lists them.", "Wavevectors q are in the reciprocal axes of the conventional cell.", "The remaining notes are on the crystal's structure and ground state.", "r²SCAN puts the magnetic metals Cr, Fe and Co too low in energy beside many of their compounds, so one that has been made can seem unstable, most of all where that element is among its competing phases.", "In an intermetallic compound, boride, carbide or silicide of a transition metal, the gap in r²SCAN can be too wide as well as too narrow."], "values": {"conductivity_W_per_m_K": 8.8, "conductivity_by_axis_W_per_m_K": {"a": 9.5, "b": 9.5, "c": 7.3}, "isotopically_pure_conductivity_W_per_m_K": 8.8, "conductivity_in_100_nm_grains_W_per_m_K": 5.6, "conductivity_by_axis_within_one_100_nm_grain_W_per_m_K": {"a": 6.0, "b": 6.0, "c": 4.7}, "frequency_below_which_heat_is_carried_in_100_nm_grains_cm-1": {"50%": 110, "90%": 261}, "percent_of_heat_by_the_lowest_three_branches_in_100_nm_grains": 55, "lattice_thermal_diffusivity_mm2_per_s": 3.8, "isochoric_heat_capacity_MJ_per_m3_K": 2.32, "heat_carriers": {"median_free_path_nm": 46, "median_speed_km_per_s": 4.5, "median_lifetime_ps": 9.5, "percent_of_heat_capacity_that_carries_half_the_heat": 0.72}, "frequency_below_which_heat_is_carried_cm-1": {"50%": 81, "90%": 225}, "percent_of_heat_by_frequency_cm-1": {"0 to 50": 25, "50 to 100": 37, "100 to 150": 15, "150 to 200": 9, "200 to 250": 7, "250 to 300": 4, "over 300": 3}, "percent_of_heat_by_branch": {"1": 26, "2": 20, "3": 24, "4": 2, "5": 1, "6": 2, "7 to 48": 25}, "modes_that_carry_the_most_heat": [{"branch": 3, "at": "q = (1/9, 0, 0)", "equivalent_wavevectors": 4, "frequency_cm-1": 47, "speed_km_per_s": 7.8, "lifetime_ps": 55, "percent_of_heat": 7.6}, {"branch": 3, "at": "q = (1/9, 0, 1/7)", "equivalent_wavevectors": 8, "frequency_cm-1": 75, "speed_km_per_s": 7.6, "lifetime_ps": 16, "percent_of_heat": 4.3}, {"branch": 1, "at": "q = (1/9, 0, 0)", "equivalent_wavevectors": 4, "frequency_cm-1": 30, "speed_km_per_s": 5.0, "lifetime_ps": 68, "percent_of_heat": 4.0}, {"branch": 3, "at": "q = (1/9, 1/9, 0)", "equivalent_wavevectors": 4, "frequency_cm-1": 67, "speed_km_per_s": 7.9, "lifetime_ps": 26, "percent_of_heat": 3.3}, {"branch": 2, "at": "q = (1/9, 0, 1/7)", "equivalent_wavevectors": 8, "frequency_cm-1": 50, "speed_km_per_s": 5.0, "lifetime_ps": 22, "percent_of_heat": 2.7}, {"branch": 3, "at": "q = (1/9, 1/9, 1/7)", "equivalent_wavevectors": 8, "frequency_cm-1": 90, "speed_km_per_s": 7.5, "lifetime_ps": 11, "percent_of_heat": 2.5}, {"branch": 1, "at": "q = (1/9, 0, 1/7)", "equivalent_wavevectors": 8, "frequency_cm-1": 34, "speed_km_per_s": 3.5, "lifetime_ps": 41, "percent_of_heat": 2.5}, {"branch": 2, "at": "q = (1/9, 0, 0)", "equivalent_wavevectors": 4, "frequency_cm-1": 31, "speed_km_per_s": 5.0, "lifetime_ps": 41, "percent_of_heat": 2.4}], "heat_capacity_weighted_anharmonic_linewidth_percent_of_frequency": 1.2, "cubic_forces_at_classical_thermal_displacements_percent_of_harmonic": 13, "four_phonon_percent_of_heat_carrying_phonons_scattering": 6, "tunnelling_percent_of_conductivity": 4}, "measured": ["Measured on Al3Fe (C2/m): thermal conductivity 7.95 W/(m K) (thin reaction layer between steel and cast Al)."], "structure": {"cell": {"a": 6.239, "c": 6.265}, "sites": [["Fe", "4f", 0.1544, 0.1544, 0], ["Al", "4c", 0, 0.5, 0], ["Al", "8j", 0.344, 0.344, 0.2628]], "relaxed_in": "r²SCAN", "starting_structure": "a calculated one from the Alexandria database"}, "ground_state": {"method": "r²SCAN", "program": "dft", "energy_above_hull_meV_per_atom": 19, "magnetic_order": "none"}, "notes_on_the_results": {"notes": ["The conductivity would be 7% higher without four-phonon scattering, and unchanged in the relaxation-time approximation.", "Our own correction for the longest sound waves, which phono3py's mesh samples poorly, gives 14% of the conductivity.", "Tunnelling isn't calculated again for the mean values without four-phonon scattering, with one isotope of each element and in grains, but is held at 0.39 W/(m K).", "By the fitted force constants, the lowest optical mode at Γ is 107 cm⁻¹, with 100% of its kinetic energy on Al (58% on Al1 and 42% on Al2); and the lowest mode of the waves that double the cell, at R, is 97 cm⁻¹, with 77% of its kinetic energy on Al (41% on Al1 and 36% on Al2) and 23% on Fe.", "A separate calculation of its harmonic spectrum, by frozen waves, found no imaginary mode at its own wavevectors."]}, "run_times": {"this_property": ["Drawing of randomly displaced supercells: 1 s on 4 vCPUs (AMD EPYC).", "r²SCAN single point, 72 runs: from 14 s (48 atoms, 24 k-points) to 2.0 min (80 atoms, 24 k-points) on 16 vCPUs, summing to 37 min.", "phono3py and FourPhonon, phonon Boltzmann transport with three-phonon scattering and randomly sampled four-phonon processes, after a fit of force constants to given forces (16 atoms, 567 three-phonon q-points): 3.5 min on 16 vCPUs (AMD EPYC).", "Together these used 11 vCPU-hours."]}}